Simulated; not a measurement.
{"formula": "Y2Be2GeO7", "space_group": "P-42_1m", "property": "lattice thermal conductivity", "of": {"temperature_K": 600}, "method": {"name": "the phonons' Boltzmann equation with three-phonon, four-phonon and isotope scattering, and wave-like tunnelling between branches, on forces from r²SCAN", "program": "The DFT code, phono3py 4.13 and FourPhonon 1.3, with our own scripts for the force constants", "known_error": "In our test of r²SCAN near 300 K on 7 crystals with such strongly damped phonons, it was typically a factor of 1.4 from the measured value, and mostly too low."}, "notes": ["The conductivity is a mean over directions, for the perfect lattice as it is at 0 K, whether or not that survives to this temperature.", "The force constants were fitted to the forces in 58 randomly displaced supercells, with Born charges found by perturbation theory with r²SCAN.", "The strongest bonds set the cubic forces' share, which says little of a loosely held atom.", "The carriers' medians are weighted by the heat that each mode carries, and that of the free path needn't be the product of the other two. These medians follow whichever modes still carry the heat, so more scattering can raise them.", "Branches are counted from the lowest at each wavevector.", "The phonons' mesh has 225 wavevectors, and a listed mode's share of the heat is that of all its equivalent wavevectors together. The modes nearest Γ also stand for the longer waves that the mesh misses, so their shares, and those of the lowest frequencies, depend on the mesh.", "Tunnelling between branches is in the conductivity, and is left out of the shares of the heat and of the medians.", "An element's sites are numbered in the order in which the structure lists them.", "Wavevectors q are in the reciprocal axes of the conventional cell.", "The remaining notes are on the crystal's structure and ground state.", "The gap in r²SCAN is typically 20 to 30% too narrow, by our tests."], "caution": "Some of these results are doubtful; see the notes after them.", "values": {"conductivity_W_per_m_K": 2.9, "conductivity_by_axis_W_per_m_K": {"a": 2.9, "b": 2.9, "c": 3.0}, "isotopically_pure_conductivity_W_per_m_K": 2.9, "conductivity_in_100_nm_grains_W_per_m_K": 2.4, "conductivity_by_axis_within_one_100_nm_grain_W_per_m_K": {"a": 2.4, "b": 2.4, "c": 2.3}, "frequency_below_which_heat_is_carried_in_100_nm_grains_cm-1": {"50%": 79, "90%": 388}, "percent_of_heat_by_the_lowest_three_branches_in_100_nm_grains": 70, "lattice_thermal_diffusivity_mm2_per_s": 0.86, "isochoric_heat_capacity_MJ_per_m3_K": 3.38, "heat_carriers": {"median_free_path_nm": 21, "median_speed_km_per_s": 4.0, "median_lifetime_ps": 4.5, "percent_of_heat_capacity_that_carries_half_the_heat": 0.32}, "frequency_below_which_heat_is_carried_cm-1": {"50%": 67, "90%": 292}, "percent_of_heat_by_frequency_cm-1": {"0 to 50": 14, "50 to 100": 60, "100 to 150": 8, "150 to 200": 4, "200 to 250": 3, "250 to 300": 2, "300 to 350": 1, "350 to 400": 1, "400 to 450": 1, "450 to 500": 1, "over 500": 5}, "percent_of_heat_by_branch": {"1": 20, "2": 36, "3": 21, "4": 2, "5": 0, "6": 1, "7 to 72": 19}, "modes_that_carry_the_most_heat": [{"branch": 2, "at": "q = (1/5, 0, 1/9)", "equivalent_wavevectors": 8, "frequency_cm-1": 52, "speed_km_per_s": 4.2, "lifetime_ps": 15, "percent_of_heat": 10.8}, {"branch": 3, "at": "q = (0, 0, 1/9)", "equivalent_wavevectors": 2, "frequency_cm-1": 59, "speed_km_per_s": 7.5, "lifetime_ps": 16, "percent_of_heat": 9.2}, {"branch": 2, "at": "q = (1/5, 0, 0)", "equivalent_wavevectors": 4, "frequency_cm-1": 41, "speed_km_per_s": 4.4, "lifetime_ps": 16, "percent_of_heat": 7.9}, {"branch": 3, "at": "q = (1/5, 0, 0)", "equivalent_wavevectors": 4, "frequency_cm-1": 68, "speed_km_per_s": 6.9, "lifetime_ps": 4.6, "percent_of_heat": 5.6}, {"branch": 1, "at": "q = (1/5, 0, 1/9)", "equivalent_wavevectors": 8, "frequency_cm-1": 51, "speed_km_per_s": 4.1, "lifetime_ps": 7.8, "percent_of_heat": 5.5}, {"branch": 2, "at": "q = (1/5, 1/5, 1/9)", "equivalent_wavevectors": 8, "frequency_cm-1": 64, "speed_km_per_s": 4.1, "lifetime_ps": 7.6, "percent_of_heat": 4.7}, {"branch": 1, "at": "q = (1/5, 0, 0)", "equivalent_wavevectors": 4, "frequency_cm-1": 35, "speed_km_per_s": 3.8, "lifetime_ps": 8.0, "percent_of_heat": 3.0}, {"branch": 3, "at": "q = (1/5, 1/5, 0)", "equivalent_wavevectors": 4, "frequency_cm-1": 99, "speed_km_per_s": 6.8, "lifetime_ps": 3.0, "percent_of_heat": 3.0}], "heat_capacity_weighted_anharmonic_linewidth_percent_of_frequency": 4.5, "cubic_forces_at_classical_thermal_displacements_percent_of_harmonic": 21, "four_phonon_percent_of_heat_carrying_phonons_scattering": 11, "tunnelling_percent_of_conductivity": 26}, "structure": {"cell": {"a": 7.393, "c": 4.785}, "sites": [["Y", "4e", 0.1585, 0.6585, 0.4949], ["Be", "4e", 0.3648, 0.8648, 0.0479], ["Ge", "2a", 0, 0, 0], ["O", "2c", 0, 0.5, 0.8138], ["O", "4e", 0.3577, 0.8577, 0.7182], ["O", "8f", 0.0814, 0.1711, 0.7842]], "relaxed_in": "r²SCAN", "starting_structure": "a measured one from the Crystallography Open Database"}, "ground_state": {"method": "r²SCAN", "program": "dft", "energy_above_hull_meV_per_atom": 0, "magnetic_order": "none"}, "notes_on_the_results": {"notes": ["The conductivity would be 10% higher without four-phonon scattering, and unchanged in the relaxation-time approximation.", "Our own correction for the longest sound waves, which phono3py's mesh samples poorly, gives 16% of the conductivity.", "The grains' walls are taken to scatter every phonon. The conductivity in grains includes 0.77 W/(m K) of tunnelling, which was calculated again with the walls' scattering added to the modes' widths. The values by axis within one grain include tunnelling.", "Tunnelling isn't calculated again for the mean values without four-phonon scattering and with one isotope of each element, but is held at 0.76 W/(m K).", "By the fitted force constants, the lowest optical mode at Γ is 111 cm⁻¹, with 64% of its kinetic energy on Y, 23% on O (15% on O3) and 11% on Ge; and the lowest mode of the waves that double the cell, at X, is 79 cm⁻¹, with 52% of its kinetic energy on Y, 28% on O (17% on O3) and 17% on Ge. A mode can be low because its atoms are heavy, so these shares needn't show which atom is held most loosely.", "At 600 K its phonons are strongly damped. Heat then also shifts their frequencies, which is left out, and can change the value by a third or more.", "A separate calculation of its harmonic spectrum, by frozen waves, found no imaginary mode at its own wavevectors."]}, "run_times": {"this_property": ["Drawing of randomly displaced supercells: 2 s on 4 vCPUs (Intel Xeon).", "r²SCAN single point, 60 runs: from 7 s (72 atoms, 6 k-points) to 26 s (120 atoms, 2×2×2 k-mesh) on 16 vCPUs (AMD EPYC), summing to 14 min.", "r²SCAN single point, 2 runs (72 atoms, 4 k-points): 20 s each on 4 vCPUs (AMD EPYC).", "r²SCAN DFPT permittivity and Born charges with their ground state (24 atoms, 45 k-points, further k-points of its own for the field's response): 12 s on 16 vCPUs (AMD EPYC).", "phono3py and FourPhonon, phonon Boltzmann transport with three-phonon scattering and randomly sampled four-phonon processes, after a fit of force constants to given forces (24 atoms, 225 three-phonon q-points): 2.9 min on 16 vCPUs (AMD EPYC).", "Together these used 4.7 vCPU-hours."]}}